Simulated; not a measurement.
{"series": "H as an interstitial, at charge 0, at the grain boundaries of Si (diamond)", "what_changes": "the boundary", "about": "These values are gathered from the members' own records, and the series may have further members that aren't given here. A pair of members is compared in the methods that have both. The methods disagree on it if two put it in opposite orders, each by more than any stated margin, and it's otherwise too close to tell if one is within that margin. Signs are counted likewise. A percentage is null where the mean size is within the margin. Agreement between methods doesn't show that they're right.", "quantities": [{"quantity": "segregation energy, in eV: the guest's lowest form at the boundary less its lowest in the bulk, so negative where it's bound", "methods_and_checks": ["r²SCAN relaxations, from a learned potential's search, with the other methods as single points on those structures, scaled to their own lattices. They're at 0 K, with one guest in a small periodic cell. DD-PBE0 is the dielectric-dependent hybrid, with 8.5% of exact exchange, from r²SCAN's ε∞ of the crystal. A guest is kept to its named sort of site, in the bulk too, though it may prefer another. In our tests on 11 cases in semiconductors, twice the area moved the lowest segregation energy by 0.02 eV on average (5% of the mean size, and at most 0.15 eV). Harder searches on other potentials found a form over 0.05 eV lower, in the bulk or at the boundary, in none of 20 random cases. Too few measurements could be compared to pass or fail our segregation energies in semiconductors. The mean error of r²SCAN was 0.62 eV for 3 enthalpies in polycrystalline Si (52% of their size, with all of ours too weakly bound). The median of three of our higher-energy boundaries stood for a polycrystal."], "members": [{"member": "Σ3 (111)[1-10] symmetric tilt boundary", "r²SCAN": -0.04, "HSE06": -0.02, "DD-PBE0": -0.04, "PBEsol": -0.05}, {"member": "Σ9 (221)[1-10] symmetric tilt boundary", "r²SCAN": -0.23, "HSE06": -0.25, "DD-PBE0": -0.21, "PBEsol": -0.19}, {"member": "Σ5 (310)[001] symmetric tilt boundary", "r²SCAN": -0.52, "HSE06": -0.53, "DD-PBE0": -0.48, "PBEsol": -0.4}, {"member": "Σ5 (210)[001] symmetric tilt boundary", "r²SCAN": -0.41, "HSE06": -0.42, "DD-PBE0": -0.38, "PBEsol": -0.29}, {"member": "Σ3 (112)[1-10] symmetric tilt boundary", "r²SCAN": -0.69, "HSE06": -0.7, "DD-PBE0": -0.58, "PBEsol": -0.34}], "agreement": {"margin": 0.05, "all methods": {"on_each_member's_sign": {"agree": 4, "disagree": 0, "too_close_to_tell": 1}, "on_each_pair's_order": {"agree": 8, "disagree": 1, "too_close_to_tell": 1}}, "HSE06 against r²SCAN": {"on_each_member's_sign": {"agree": 4, "disagree": 0, "too_close_to_tell": 1}, "on_each_pair's_order": {"agree": 10, "disagree": 0}, "mean_difference": -0.006, "mean_absolute_difference_as_percent_of_the_mean_size": 3.7, "mean_absolute_difference_in_changes_between_members_as_percent_of_their_mean_size": 5.0}, "DD-PBE0 against r²SCAN": {"on_each_member's_sign": {"agree": 4, "disagree": 0, "too_close_to_tell": 1}, "on_each_pair's_order": {"agree": 10, "disagree": 0}, "mean_difference": 0.04, "mean_absolute_difference_as_percent_of_the_mean_size": 10.6, "mean_absolute_difference_in_changes_between_members_as_percent_of_their_mean_size": 15.1}, "PBEsol against r²SCAN": {"on_each_member's_sign": {"agree": 4, "disagree": 0, "too_close_to_tell": 1}, "on_each_pair's_order": {"agree": 8, "disagree": 1, "too_close_to_tell": 1}, "mean_difference": 0.124, "mean_absolute_difference_as_percent_of_the_mean_size": 33.9, "mean_absolute_difference_in_changes_between_members_as_percent_of_their_mean_size": 50.3}}}]}